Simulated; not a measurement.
{"formula": "MnPd2Cu2Au", "space_group": "Pmc2_1", "property": "Mössbauer parameters", "of": {"nucleus": "197Au"}, "method": {"name": "r²SCAN", "program": "dft", "known_error": "Those of linear gold(I) were 11 to 38% too small, and those of square-planar gold(III) up to 1.9 mm/s off, most of all where the measured one is near zero. These runs use the DFT code's usual PAW data, as the ground state did."}, "notes": ["The hyperfine field rests on the calculated magnetic order, leaves out its orbital and dipolar parts, which can be as large, and isn't given as a value. It has hardly been tested at this nucleus, and may be several times off.", "Spin–orbit coupling is left out, which can move the gradients at and beside Au. In our tests it moved some heavy elements' by next to nothing, and Bi's in Bi₂Se₃ by over half.", "The gradients are those of the magnetic state, whose order, uneven filling of the orbitals or slight distortion can give a site a gradient or an asymmetry that the structure's symmetry forbids.", "Where the asymmetry is near 1, the signs and Vzz's axis say little.", "The line was fitted to shifts from −1.47 to +2.45 mm/s, so one outside that range may be further off.", "The remaining notes are on the crystal's structure and ground state.", "r²SCAN can give a metal moments that are too large, or that the real one lacks, and can choose the wrong order."], "structure": {"cell": {"a": 3.768, "b": 8.196, "c": 5.527}, "sites": [["Mn", "2a", 0, 0.0056, 0], ["Pd", "2a", 0, 0.3545, -0.0014], ["Pd", "2b", 0.5, 0.1696, 0.7483], ["Cu", "2a", 0, 0.3372, 0.5074], ["Cu", "2b", 0.5, 0.4961, 0.7493], ["Au", "2b", 0.5, 0.1772, 0.2546]], "relaxed_in": "r²SCAN", "starting_structure": "a calculated one from the Alexandria database"}, "values": {"sites": {"Au": {"isomer_shift_mm_per_s": null, "quadrupole_splitting_mm_per_s": 1.07, "Vzz_1e21_V_per_m2": 8.76, "asymmetry": 0.98, "contact_hyperfine_field_T": null}}}, "ground_state": {"method": "r²SCAN", "program": "dft", "energy_above_hull_meV_per_atom": 51, "magnetic_order": "antiferromagnetic"}, "notes_on_the_results": {"notes": ["The parameters are for atoms at rest. Velocities are for the γ ray of 77.3 keV. The splitting has the sign of eQVzz, for the ground level's tabulated quadrupole moment Q of +547 mb (Stone, IAEA, INDC(NDS)-0833, 2021).", "At Au the isomer shift comes out as +2.93 mm/s.", "At Au the asymmetry is so near 1 that the quadrupole splitting and Vzz have no sign.", "At Au the calculation gives a contact hyperfine field of size 3.1 T.", "By Löwdin's projections in the DFT code, Au's d orbitals hold 9.70 electrons, and dxy + dx²−y² − (dxz + dyz)/2 − dz² is +0.01, with z along the axis of Vzz. These counts move charge from anions to cations, so they compare only between sites with like neighbours, and to about 0.03 electron. A positive imbalance makes Vzz more positive, but uneven p orbitals, which aren't counted, often outweigh it.", "The isomer shift is against a source in Pt, from the density at the nucleus by a straight line that is fitted to the measured shifts of 12 sites. It misses those by nearly a fifth of their range, so the shift isn't given as a value."]}, "run_times": {"this_property": ["r²SCAN single point with electric field gradients (24 atoms, 546 k-points, spin-polarised): 3.4 min on 16 vCPUs (Intel Xeon).", "r²SCAN single point with electric field gradients on a coarser k-mesh as a check (24 atoms, 280 k-points, spin-polarised): 3.4 min on 16 vCPUs (Intel Xeon).", "r²SCAN single point (24 atoms, 280 k-points, spin-polarised): 2.7 min on 16 vCPUs (AMD EPYC).", "Together these used 2.5 vCPU-hours."]}}